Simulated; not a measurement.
{"formula": "Cu2BeGeTe4", "space_group": "I-4", "property": "infrared spectrum", "method": {"name": "r²SCAN+rVV10, from the harmonic vibrations at Γ and the Born charges, with the response to a field in r²SCAN", "program": "dft", "known_error": "In our tests of r²SCAN on 200 measured infrared and Raman lines of 41 crystals, half of the frequencies were within 1.6% and nine in ten within 7%, soft ones worst, but no intensity was compared with a measurement."}, "notes": ["By symmetry, the optical modes are 3A, seen in Raman spectra alone; and 6B + 6E, seen in both Raman and infrared spectra.", "Only a few kinds of bond are examined in naming a mode's motion, so it may also stretch others.", "The lines are at their harmonic, transverse frequencies. Stability away from Γ wasn't calculated. Intensities are areas, averaged over directions and for a mole of the formula as it's written. A relative one has the largest as 100, and is null where symmetry forbids the line. Brackets give the direction of the field that is absorbed. Only the main shares of the kinetic energy are given.", "The remaining notes are on the crystal's structure and ground state.", "r²SCAN+rVV10 puts Cu's and Ag's filled d levels too high, so such a compound's gap is typically 0.6 to 1.1 eV too narrow, and can close.", "With spin–orbit coupling a gap in r²SCAN+rVV10 is usually too narrow, so it needn't be nearer the real one than the gap without."], "caution": "Some of these results are doubtful; see the notes after them.", "values": {"infrared_active_lines": 12, "strongest_line_cm-1": null}, "structure": {"cell": {"a": 5.898, "c": 11.605}, "sites": [["Cu", "2a", 0, 0, 0], ["Cu", "2c", 0, 0.5, 0.25], ["Be", "2b", 0, 0, 0.5], ["Ge", "2d", 0, 0.5, 0.75], ["Te", "8g", 0.2371, 0.2484, 0.3821]], "relaxed_in": "r²SCAN+rVV10", "starting_structure": "a calculated one, made by putting other elements into a structure from the Materials Project or the Crystallography Open Database and relaxing it with the learned potential PET-OMat"}, "ground_state": {"method": "r²SCAN+rVV10", "program": "dft", "energy_above_hull_meV_per_atom": 10, "magnetic_order": "none"}, "notes_on_the_results": {"notes": ["In r²SCAN+rVV10 the gap is only 0.18 eV, under the 0.3 eV that we ask of an infrared spectrum. So the spectrum's numbers are only as calculated, and none but the number of lines counts as a value.", "The Born charges, as means over directions and each element's atoms, are 0.66 for Cu, 1.36 for Be, 2.24 for Ge and −1.23 for Te. A line's dipole needn't follow from the mean Born charges, since their principal values run from 0.40 to 1.08 for Cu and from −1.79 to −0.62 for Te.", "Spin–orbit coupling closes the gap in r²SCAN+rVV10, so these values, which leave it out, may be far off."]}, "run_times": {"this_property": ["r²SCAN+rVV10 finite-difference Γ-point phonons with their ground state (8 atoms, 200 k-points): 2.1 min on 16 vCPUs (AMD EPYC).", "r²SCAN DFPT permittivity and Born charges with their ground state (8 atoms, 200 k-points, further k-points of its own for the field's response): 1.8 min on 16 vCPUs (AMD EPYC).", "Together these used 62 vCPU-minutes."]}}